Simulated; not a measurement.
{"formula": "ZnCr2Se4", "space_group": "Fd-3m", "property": "relaxed structure and ground state", "method": {"name": "PBE", "program": "VASP 6.6.1", "in_general": "The crystal is relaxed with density functional theory in VASP, a plane-wave PAW code, using PBE, a GGA functional, with spin. DFT starts from a learned potential's guess (PET-MAD or PET-OMat) where that lies near the starting structure, and from the starting structure too where the guess goes far. A few collinear magnetic orders are tried wherever a moment survives, and the relaxation keeps the starting symmetry unless such an order lowers it. All this is at 0 K, for perfectly ordered crystals, without zero-point energy, spin–orbit coupling, a Hubbard U or long-range dispersion forces. VASP gives the energies, forces and stresses, and our own optimiser moves the atoms and the cell, with the stress corrected for the finite cutoff."}, "values": {"volume_Å3_per_atom": 21.23, "density_g_per_cm3": 5.42, "formation_energy_eV_per_atom": -0.59, "band_gap_eV": 0.11, "least_direct_gap_eV": 0.21, "magnetic_order": "ferromagnetic", "net_spin_moment_μB_per_formula_unit": 6.0, "largest_atomic_spin_moment_μB": 2.82}, "structure": {"origin_choice": 2, "cell": {"a": 10.593}, "sites": [["Zn", "8a", 0.125, 0.125, 0.125], ["Cr", "16d", 0.5, 0.5, 0.5], ["Se", "32e", 0.2605, 0.2605, 0.2605]], "relaxed_in": "PBE", "starting_structure": "a calculated one from the Materials Project", "before_relaxation": {"space_group": "Fd-3m", "origin_choice": 2, "cell": {"a": 10.542}, "sites": [["Zn", "8a", 0.125, 0.125, 0.125], ["Cr", "16d", 0.5, 0.5, 0.5], ["Se", "32e", 0.2596, 0.2596, 0.2596]]}}, "notes_on_the_results": {"notes": ["Relaxed ZnCr₂Se₄: space group Fd-3m, 14 atoms in the primitive cell, 21.23 Å³ per atom, 5.42 g/cm³", "Neighbours: Zn has 4 Se at 2.49 Å [ZnSe₄ tetrahedron]. Cr has 6 Se at 2.54 Å [CrSe₆ octahedron, angles 85 to 95°]. Se has 1 Zn at 2.49 Å and 3 Cr at 2.54 Å. The shortest Cr–Cr distance is 3.75 Å.", "Formation energy: −0.590 eV per atom, from hcp Zn (space group P6_3/mmc), antiferromagnetic bcc Cr (space group Im-3m) and trigonal Se (space group P3_121).", "Magnetism: ferromagnetic, with a net moment of 6.00 μB per formula unit (μ₀M = 0.470 T). The moments within atomic spheres, whose radii are about 0.4 of each atom's shortest bond and so grow with it, are Cr 2.82, Se −0.07 μB.", "This is the lowest state found from six collinear starts. On the structure relaxed from parallel spins, rougher runs with fewer k-points give the states these energies in meV per Cr, by the share of Cr–Cr pairs that are opposed: parallel, 0; 1/4 at 3.75 Å and half at 6.49 Å, +5.2; 1/3 at 3.75 Å and 2/3 at 6.49 Å, +5.5; 2/3 at 3.75 Å and 1/3 at 6.49 Å, +25. With each relaxed and with the full k-points, the best other state lies 2.8 meV per Cr higher. The gap depends on that small lead: on the k-points of the final runs in PBE, the opposed order at +2.8 meV per Cr has a gap about 0.6 eV wider than this one's. The list leaves out further states, from +37 up.", "Band gap (PBE): 0.11 eV, from the top of the valence bands at a point near k = (0.35, 0.35, 0) in the majority spin to the bottom of the conduction bands at Γ in the other. At their nearest, the two edges' k-points lie 0.30 Å⁻¹ apart. The least direct gap within one spin is 0.21 eV, at Γ. Here k is in the reciprocal axes of the conventional cell."]}, "run_times": {"this_calculation": ["VASP, PBE single point, 6 runs (14 atoms): from 18 s (3×3×3 k-mesh, light settings) to 96 s (4×4×4 k-mesh, spin-polarised) on 16 vCPUs, summing to 5.1 min.", "VASP, PBE single point, 4 runs (28 atoms, 32 k-points, spin-polarised): from 2.7 min to 7.3 min (both of those: light settings) on 32 vCPUs, summing to 17 min.", "The learned potential PET-OMat, finite-difference Hessian to precondition DFT's relaxation, 2 runs: 9 s (14 atoms) and 13 s (28 atoms) on 4 vCPUs.", "VASP, PBE relaxation (14 atoms, 4×4×4 k-mesh, spin-polarised, 3 steps): 3.8 min on 16 vCPUs (AMD EPYC).", "VASP, PBE relaxation (28 atoms, 25 k-points, spin-polarised, 3 steps): 12 min on 32 vCPUs (Intel Xeon).", "VASP, PBE single point with band energies (14 atoms, 4×4×4 k-mesh, bands at 55 k-points, spin-polarised): 7.3 min on 16 vCPUs (AMD EPYC).", "Together these used 20 vCPU-hours."]}}